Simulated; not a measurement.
{"formula": "Ca4LaO(BO3)3", "space_group": "Cm", "property": "the elastic constants, and the bulk, shear and Young's moduli", "method": {"name": "small strains, starting from the crystal as relaxed in r²SCAN", "program": "our DFT code", "run_in": "r²SCAN", "as_run": ["Our DFT code strained the relaxed crystal, in r²SCAN."], "in_general": "The cell is strained slightly along each independent direction, its atoms are relaxed, and the elastic constants are read from the stresses, in the ground state's own method and magnetic order. The moduli are Hill's means for a dense polycrystal at 0 K. They say how a perfect crystal gives at first, and nothing of when it yields or breaks. Our DFT code, VASP or ABINIT gives the forces and stresses, and our own scripts fit the constants to them. Outside our DFT code they also relax the atoms, and they correct VASP's stress for its cutoff."}, "notes": ["Our DFT code strained the relaxed crystal, in r²SCAN."], "structure": {"cell": {"a": 8.147, "b": 16.047, "c": 3.628, "beta": 101.4}, "sites": [["Ca", "4b", 0, 0.1144, 0], ["Ca", "4b", 0.1287, 0.3186, 0.3381], ["La", "2a", 0.3532, 0, 0.6652], ["B", "2a", 0.7412, 0, 0.3764], ["B", "4b", 0.3128, 0.1958, 0.7578], ["O", "2a", 0.1734, 0, 0.0818], ["O", "2a", 0.5683, 0, 0.279], ["O", "4b", 0.1601, 0.1687, 0.5588], ["O", "4b", 0.322, 0.2707, 0.9453], ["O", "4b", 0.326, 0.4252, 0.4247], ["O", "4b", 0.4554, 0.1485, 0.7631]], "relaxed_in": "r²SCAN", "starting_structure": "a measured one from the Crystallography Open Database"}, "values": {"bulk_modulus_in_GPa": 103, "shear_modulus_in_GPa": 41, "Young's_modulus_in_GPa": 109}, "notes_on_the_results": {"notes": ["Elastic constants in GPa (atoms relaxed under strains of about 1%, x along a and y in the plane of a and b): C₁₁ = 159, C₁₂ = 68.9, C₁₃ = 83.9, C₂₂ = 165, C₂₃ = 67.1, C₃₃ = 160, C₄₄ = 33.3, C₅₅ = 40.4, C₆₆ = 49.0, C₁₅ = −2.0, C₂₅ = 1.3, C₃₅ = 5.6, C₄₆ = 6.6.", "A polycrystal, by Hill's mean: bulk modulus 103 GPa, shear modulus 41.3 GPa, Young's modulus 109 GPa, Poisson's ratio 0.32."]}, "run_times": {"this_calculation": ["Our DFT code, r²SCAN relaxation in a fixed cell for the elastic constants, 9 runs (18 atoms, 81 k-points): from 10 s (3 steps) to 31 s (7 steps) on 16 vCPUs, summing to 2.8 min."]}}